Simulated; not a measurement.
{"formula": "Rb5O2Cl", "space_group": "I4/mcm", "property": "electric field gradients and quadrupole couplings", "method": {"name": "r²SCAN+rVV10", "program": "dft", "known_error": "In our tests on 74 crystals, 83 quadrupole couplings of various elements lay typically 10% from the measured ones, and within 25% four times in five, though small ones can be far off."}, "notes": ["The gradients are for atoms at rest. Vzz is the tensor's principal value of largest size. A coupling is the size of eQVzz/h, for the isotope's tabulated quadrupole moment Q (Stone, IAEA, INDC(NDS)-0833, 2021). A site's number counts its element's sites in the structure's order.", "The remaining notes are on the crystal's structure and ground state.", "The gap in r²SCAN+rVV10 is typically 20 to 30% too narrow, by our tests."], "caution": "Some of these results are doubtful; see the notes after them.", "structure": {"cell": {"a": 7.873, "c": 13.577}, "sites": [["Rb", "4c", 0, 0, 0], ["Rb", "16l", 0.147, 0.647, 0.1199], ["O", "8h", 0.3374, 0.8374, 0], ["Cl", "4a", 0, 0, 0.25]], "relaxed_in": "r²SCAN+rVV10", "starting_structure": "a calculated one, made by putting other elements into a structure from the Materials Project or the Crystallography Open Database and relaxing it with the learned potential PET-OMat"}, "values": {"sites": {"Rb1": {"Vzz_1e21_V_per_m2": 9.35, "asymmetry": 0.0, "isotope": "87Rb", "quadrupole_coupling_size_MHz": 30.2, "highest_NQR_line_MHz": 15.1}, "Rb2": {"Vzz_1e21_V_per_m2": 4.13, "asymmetry": 0.96, "isotope": "87Rb", "quadrupole_coupling_size_MHz": 13.3, "highest_NQR_line_MHz": 7.61}, "O": {"Vzz_1e21_V_per_m2": 1.79, "asymmetry": 0.73, "isotope": "17O", "quadrupole_coupling_size_MHz": 1.11, "highest_NQR_line_MHz": 0.307}, "Cl": {"Vzz_1e21_V_per_m2": -0.75, "asymmetry": 0.0, "Vzz_axis": "along c (towards a neighbouring Rb)", "isotope": "35Cl", "quadrupole_coupling_size_MHz": 1.49, "highest_NQR_line_MHz": 0.745}}}, "ground_state": {"method": "r²SCAN+rVV10", "program": "dft", "energy_above_hull_meV_per_atom": 13, "magnetic_order": "none"}, "notes_on_the_results": {"notes": ["By Löwdin's projections, Cl's p orbital along the axis of Vzz holds 1.93 electrons, and the two across it 1.93 each on average. These counts move charge from anions to cations, so they compare only between sites with like neighbours, and to about 0.03 electron. In our tests an imbalance of under 0.2 electron followed the gradient poorly.", "Where the asymmetry is near 1, Vzz's sign and axis say little."]}, "run_times": {"this_property": ["r²SCAN+rVV10 single point with electric field gradients (16 atoms, 5×5×5 k-mesh): 17 s on 4 vCPUs (Intel Xeon).", "r²SCAN+rVV10 single point (16 atoms, 5×5×5 k-mesh): 24 s on 4 vCPUs (Intel Xeon).", "Together these used 2.7 vCPU-minutes."]}}